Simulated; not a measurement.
{"formula": "CuCmO2", "space_group": "R-3m", "property": "refractive index and optical absorption", "method": {"name": "r²SCAN by independent particles, moved to HSE06's gap, without excitons, local fields, phonons or spin–orbit coupling", "program": "dft", "known_error": "We have no test on magnets, and in our tests on 54 other crystals with direct gaps over 1.2 eV, it missed the refractive index measured below the gap by 3% on average."}, "notes": ["Spin–orbit coupling, which is left out, narrows the band gap by an estimated 0.25 eV, and may move the onsets by as much.", "The onsets share the error of HSE06's gap. We have no test on such magnets, and in our tests on four magnetic dioxides of actinides HSE06 missed the measured gap by 0.3 eV on average.", "The remaining notes are on the crystal's structure and ground state.", "Nearly all the compounds of Cm from which the hull is built are copies of like elements' compounds, so a missing competing phase is likelier than usual.", "r²SCAN binds monovalent Cu in oxides too weakly against divalent Cu and the metal, by about 0.1 eV for each Cu atom in our test against measurement. So it makes Cu₂O unstable against CuO and Cu, though the real one is stable.", "A non-collinear magnetic order, of which none was calculated, may be lower.", "The gap in r²SCAN is typically 20 to 30% too narrow, by our tests.", "With spin–orbit coupling a gap in r²SCAN is usually too narrow, so it needn't be nearer the real one than the gap without.", "r²SCAN can choose the wrong magnetic order, or give one to a crystal that really has none."], "caution": "Some of these results are doubtful; see the notes after them.", "structure": {"cell": {"a": 3.696, "c": 17.047}, "sites": [["Cu", "3a", 0, 0, 0], ["Cm", "3b", 0, 0, 0.5], ["O", "6c", 0, 0, 0.1056]], "relaxed_in": "r²SCAN", "starting_structure": "a guess, made by putting other elements into another crystal's structure, with its cell estimated from like compounds, by learned potentials and a fit to DFT's volumes"}, "values": {"refractive_index_at_long_wavelengths": 2.13, "electronic_permittivity": 4.53, "refractive_index_at_589_nm": 2.21, "refractive_index_at_589_nm_by_polarisation": {"across c": 2.26, "along c": 2.11}, "birefringence_at_long_wavelengths": 0.127, "birefringence_at_589_nm": 0.153, "abbe_number": 18, "onset_of_direct_absorption_at_1_per_μm_eV": 4.02, "onset_above_band_gap_eV": 0.29, "onset_of_direct_absorption_at_10_per_μm_eV": 4.22, "direct_absorption_at_589_nm_per_μm": 0, "efficiency_of_an_ideal_solar_cell_0.5_μm_thick_by_direct_absorption_percent": 0.0}, "ground_state": {"method": "r²SCAN", "program": "dft", "energy_above_hull_meV_per_atom": 44, "magnetic_order": "antiferromagnetic"}, "notes_on_the_results": {"notes": ["Every transition is moved up by 1.35 eV, which makes the least direct gap 3.92 eV, as in HSE06. The band gap in HSE06 is 3.72 eV, and without phonons nothing is absorbed between the two.", "The transition across r²SCAN's least direct gap is weak: its Kane energy 2|p|²/m is 0.14 eV, as a mean over polarisations (0.00 across c and 0.42 along c). The first transition at that point whose mean Kane energy is 1 eV or more lies 0.93 eV higher.", "Some polarisation reaches 1 per μm at 3.98 eV, and at 4.10 eV all of them do, a spread of 0.12 eV. By axis, it is first reached at 4.08 eV across c and 3.98 eV along c.", "Up to 11 eV, the mean ε₂, smoothed by 0.1 eV, has peaks of 7.2 at 4.7 eV and 3.8 at 8.1 eV.", "In a magnet one shift for all transitions is crude, and those within an ion's own shell, which colour many such crystals, are missing. Its magnetic order, with its orbitals, has less symmetry than the given structure, and so adds to any difference between polarisations. Domains, or warmth, would average that part out. If p, d or f levels of Cm form a band edge, spin–orbit coupling mixes them, which can brighten a weak or forbidden transition, though not one that parity forbids, and can shrink the spread between polarisations. r²SCAN misplaces the f levels of Cm, so the transitions from or to them are unreliable.", "The order of its spins splits polarisations that the given structure makes alike, so the spread of the onsets is unsure, and the birefringence may owe something to that order."]}, "run_times": {"this_property": ["HSE06 single point with band energies (16 atoms, 36 k-points, bands at 8 k-points, spin-polarised): 6.6 min on 16 vCPUs (Intel Xeon).", "r²SCAN single point with independent-particle optics, 2 runs (16 atoms, 216 k-points, spin-polarised): 69 s (1 k-point for the optics, 76 empty bands) and 28 min (103 empty bands, k·p interpolation between the k-points) on 16 vCPUs (Intel Xeon).", "Together these used 9.6 vCPU-hours."]}}